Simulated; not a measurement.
{"material": "amorphous SiO₂/largely crystalline HfO₂ with an oxide layer of 75% V and 25% Y", "family": "dipole layers between amorphous silica and largely crystalline hafnia", "design": {"dopant": "V", "codopant": "Y", "share": 25}, "added_cations_1e14_per_cm2": {"V": 5.44, "Y": 1.81}, "method": "Learned potentials made this structure. NEP89 quenched the two films, and PET-MAD relaxed them, and then, with every mass set to 25 u, melted the middle of the stack at 5000 K, held it at 3200 K for 4.5 ps, cooled it to 1400 K in 9 ps and then to 100 K, and relaxed it. r²SCAN at 500 eV (PAW, Γ point, dipole correction) then relaxed it for up to 12 steps, towards 0.12 eV/Å. Atoms tagged 0 stayed where the potentials put them, and those tagged 2 moved as one body. The undoped stacks' and crystalline oxides' values were calculated beforehand in the DFT code, with the same PAW files. A threshold shift is the vacuum step of a blank, which is the same stack with a layer of HfO₂, less this stack's.", "check_against_measurements": "This method missed its check: for six elements, differences between mean shifts were 0.32 V off, where 0.25 was allowed and predicting no change gives 0.44. That supports a large change's direction, and not its size. The other quantities are unchecked. No measured shift was compared for V. Measured with Y alone, in other stacks: −0.14 V for 0.1 nm of its oxide, and −0.22 V for 0.7 nm (Zheng et al., IEEE Transactions on Electron Devices, 2022).", "limits": "There is no silicon channel, gate metal or fixed charge, and the layer was put at the interface by hand. The potentials have no explicit long-range electrostatics. PET-MAD's energies favour large dipoles more than r²SCAN's do, so it probably exaggerates differences between layers. The slab's free faces can set its gap. The melt's height is fixed by an assumed volume for each oxide, which the added thickness mostly repeats.", "note": "This is one small glass. Its step scatters from glass to glass by 0.6 to 1.2 V, depending on the layer, so only the mean of many is a prediction. A state's shares are as the DFT code divides it among the atoms, and another division would give other shares.", "zero_of_the_shifts": "The blank only adds HfO₂ to HfO₂, which should shift nothing, yet its vacuum step lies 0.26 ± 0.05 V from that of the stack with no layer, for an unknown cause. So the zero of these shifts is unsure by about that much, and those from the blank were mostly more negative than the measured ones.", "threshold_shift_of_all_cells_V": {"mean": -0.318, "standard_error": 0.074, "cells": 126, "mean_from_the_stack_with_no_layer": -0.05}, "r2SCAN": {"vacuum_step_hafnia_less_silica_eV": -0.924, "slab_gap_eV": 1.678, "highest_filled_state_shares": {"Si": 0.0, "O": 0.96, "Hf": 0.04, "V": 0.01, "Y": 0.0}, "lowest_empty_state_shares": {"Si": 0.02, "O": 0.27, "Hf": 0.0, "V": 0.71, "Y": 0.0}, "threshold_shift_V": -1.218, "largest_force_left_eV_per_angstrom": 0.083, "dopants": {"V": {"effective_coordination_number": 3.92, "oxygen_bond_angstrom": 1.724, "share_of_its_oxygens_on_Si": 0.2, "share_of_its_oxygens_on_Hf": 0.64}, "Y": {"effective_coordination_number": 4.96, "oxygen_bond_angstrom": 2.241, "share_of_its_oxygens_on_Si": 0.3, "share_of_its_oxygens_on_Hf": 0.6}}, "Si_O_Si_bridges": 44, "oxygens_on_one_Si": 8, "O_O_bonds": 0}, "structure_from_the_learned_potentials": {"cell_angstrom": [10.5, 10.5, 30.0], "elements": "Si Si O O O Si O Si Si O O Si O O Si O O O O O O Si O O Si Si Si Si O O O Si O O O O Si O Si O O O O O Si O O O Si O O Si O Si O O Si O O O Si O Si O O O O O Si O Si O Hf O Hf O O O O O O O O O Hf Hf Hf Hf O O O O O O O Hf Hf Hf O O O O O Hf Hf O O O O Hf O Hf O O O Hf O Hf Hf O Hf O O Hf O O O O Hf Hf Hf O Hf O O O O O Hf O Hf O O O O O V V O O V O O O O O O O O O O Y Y V V O O O V O", "tags": "11010011101110000100101101000010011000100000001101111100010111110011101111111111112121212122211211222122222122221212212212121221212111212111122211111111111111111111111111", "positions_angstrom": [[8.692, 6.4, 11.619], [5.709, 7.515, 9.613], [6.332, 1.3, 5.268], [3.838, 4.093, 11.461], [5.314, 8.679, 8.475], [4.929, 1.329, 6.121], [1.231, 3.682, 15.379], [7.525, 3.965, 10.545], [3.425, 0.618, 11.091], [9.841, 3.925, 6.995], [6.126, 3.191, 10.777], [9.175, 2.078, 12.232], [10.142, 1.49, 11.049], [1.359, 10.039, 5.514], [8.41, 9.022, 7.462], [3.289, 8.158, 5.694], [5.456, 6.79, 6.491], [7.471, 5.486, 11.107], [3.045, 9.826, 7.707], [9.927, 9.384, 7.033], [4.481, 6.556, 10.052], [8.284, 3.799, 7.456], [4.446, 0.055, 9.996], [1.232, 3.498, 11.516], [10.483, 0.13, 6.159], [1.134, 9.546, 12.01], [7.74, 1.018, 6.042], [6.879, 6.454, 7.185], [4.402, 2.863, 6.201], [0.426, 1.409, 7.03], [2.262, 1.454, 10.328], [3.821, 6.833, 6.474], [3.861, 0.31, 5.431], [6.208, 0.275, 17.179], [6.179, 2.938, 17.628], [8.003, 7.577, 6.857], [0.567, 2.962, 7.421], [3.082, 6.84, 7.952], [0.905, 2.308, 10.459], [7.867, 2.301, 7.028], [8.279, 9.181, 9.054], [9.19, 0.723, 5.288], [6.716, 6.516, 8.805], [3.444, 5.372, 5.847], [4.472, 10.071, 8.48], [1.948, 3.514, 6.846], [7.864, 1.216, 12.664], [8.558, 9.56, 11.691], [2.856, 9.693, 6.077], [0.921, 8.051, 12.753], [8.619, 3.404, 11.552], [3.418, 5.798, 9.12], [6.211, 8.033, 11.062], [7.968, 10.141, 13.108], [8.104, 3.951, 9.048], [0.556, 2.949, 9.039], [3.469, 4.04, 6.797], [2.705, 9.795, 11.676], [7.447, 10.14, 6.824], [9.301, 2.286, 15.978], [4.996, 3.084, 11.946], [4.312, 1.607, 12.054], [2.347, 4.64, 11.46], [9.997, 2.505, 13.547], [3.98, 4.497, 8.302], [5.157, 0.792, 7.655], [2.157, 5.471, 10.081], [8.078, 7.284, 12.812], [6.539, 7.836, 12.654], [7.414, 4.981, 6.76], [9.243, 8.935, 10.391], [0.315, 9.383, 10.574], [7.589, 3.14, 20.374], [0.308, 6.037, 14.782], [7.469, 6.922, 20.064], [2.026, 5.589, 20.46], [7.354, 8.916, 19.304], [4.484, 0.113, 18.887], [0.562, 8.247, 18.832], [9.412, 2.908, 21.143], [5.748, 10.43, 21.208], [9.641, 0.187, 20.735], [2.32, 9.525, 24.724], [5.817, 7.477, 21.036], [2.318, 2.84, 23.198], [4.401, 1.269, 20.64], [5.817, 8.089, 23.204], [9.768, 3.91, 15.014], [4.068, 6.686, 22.718], [5.728, 2.735, 21.108], [9.32, 9.521, 24.729], [7.568, 9.208, 22.911], [2.317, 1.464, 24.671], [0.704, 3.133, 19.08], [3.961, 7.96, 18.955], [4.07, 0.175, 24.296], [2.153, 5.185, 16.227], [7.701, 10.21, 20.806], [2.318, 6.715, 24.674], [0.568, 9.208, 22.908], [0.571, 6.687, 22.717], [3.198, 9.27, 14.282], [0.568, 3.958, 22.906], [5.818, 2.841, 23.198], [7.569, 0.174, 24.297], [2.316, 4.273, 24.725], [7.567, 6.688, 22.718], [3.997, 2.483, 18.983], [4.067, 1.437, 22.714], [7.569, 5.424, 24.297], [0.571, 1.436, 22.713], [9.319, 2.84, 23.198], [9.178, 7.835, 21.051], [5.82, 4.269, 24.727], [6.388, 6.841, 18.222], [4.068, 5.424, 24.299], [7.57, 1.436, 22.714], [2.615, 4.02, 19.254], [0.569, 5.424, 24.296], [9.319, 6.711, 24.671], [0.468, 1.639, 20.564], [4.069, 3.959, 22.91], [7.919, 4.802, 14.303], [9.319, 8.09, 23.202], [2.243, 8.048, 21.121], [4.072, 9.211, 22.907], [9.318, 1.46, 24.667], [6.546, 9.325, 13.295], [2.32, 8.091, 23.201], [5.512, 8.905, 18.188], [0.569, 0.175, 24.294], [2.662, 7.006, 15.618], [3.86, 6.862, 20.544], [6.99, 4.937, 19.734], [5.818, 9.518, 24.732], [9.496, 4.928, 16.86], [9.319, 4.271, 24.725], [2.407, 2.481, 21.003], [5.613, 4.923, 17.998], [1.732, 9.685, 16.559], [0.567, 7.066, 20.523], [5.82, 1.459, 24.666], [7.569, 3.959, 22.908], [5.816, 6.71, 24.673], [1.43, 0.357, 19.197], [5.769, 5.176, 15.813], [3.125, 8.686, 15.746], [0.781, 9.767, 18.075], [3.889, 1.518, 16.418], [9.279, 7.304, 10.436], [9.995, 4.487, 18.402], [5.739, 6.64, 13.449], [7.447, 1.298, 19.606], [4.38, 5.142, 19.62], [2.184, 5.552, 12.815], [9.86, 10.453, 17.431], [10.0, 5.646, 12.28], [5.546, 3.699, 13.365], [3.654, 4.511, 17.311], [8.747, 3.282, 18.62], [4.724, 8.69, 16.367], [8.032, 1.419, 17.474], [0.053, 0.612, 15.042], [0.735, 6.424, 13.219], [4.907, 1.498, 17.625], [1.281, 5.197, 17.974], [8.821, 10.071, 14.457], [0.704, 0.101, 13.1], [6.265, 5.097, 14.238], [9.611, 5.744, 19.538]]}, "structure_after_r2SCAN": {"cell_angstrom": [10.5, 10.5, 30.0], "elements": "Si Si O O O Si O Si Si O O Si O O Si O O O O O O Si O O Si Si Si Si O O O Si O O O O Si O Si O O O O O Si O O O Si O O Si O Si O O Si O O O Si O Si O O O O O Si O Si O Hf O Hf O O O O O O O O O Hf Hf Hf Hf O O O O O O O Hf Hf Hf O O O O O Hf Hf O O O O Hf O Hf O O O Hf O Hf Hf O Hf O O Hf O O O O Hf Hf Hf O Hf O O O O O Hf O Hf O O O O O V V O O V O O O O O O O O O O Y Y V V O O O V O", "tags": "11010011101110000100101101000010011000100000001101111100010111110011101111111111112121212122211211222122222122221212212212121221212111212111122211111111111111111111111111", "positions_angstrom": [[8.593, 6.342, 11.588], [5.683, 7.497, 9.599], [6.332, 1.3, 5.268], [3.755, 4.039, 11.395], [5.314, 8.679, 8.475], [4.929, 1.329, 6.121], [0.942, 3.582, 15.422], [7.449, 3.91, 10.52], [3.337, 0.553, 11.092], [9.841, 3.925, 6.995], [6.045, 3.132, 10.732], [9.066, 1.993, 12.196], [10.046, 1.445, 11.002], [1.359, 10.039, 5.514], [8.41, 9.022, 7.462], [3.289, 8.158, 5.694], [5.456, 6.79, 6.491], [7.371, 5.424, 11.089], [3.045, 9.826, 7.707], [9.927, 9.384, 7.033], [4.459, 6.535, 10.047], [8.284, 3.799, 7.456], [4.38, 0.016, 10.001], [1.165, 3.435, 11.509], [10.483, 0.13, 6.159], [1.052, 9.483, 12.035], [7.74, 1.018, 6.042], [6.879, 6.454, 7.185], [4.402, 2.863, 6.201], [0.426, 1.409, 7.03], [2.167, 1.365, 10.322], [3.821, 6.833, 6.474], [3.861, 0.31, 5.431], [5.81, 0.266, 17.187], [5.759, 2.922, 17.69], [8.003, 7.577, 6.857], [0.567, 2.962, 7.421], [3.082, 6.84, 7.952], [0.831, 2.252, 10.448], [7.867, 2.301, 7.028], [8.279, 9.181, 9.054], [9.19, 0.723, 5.288], [6.716, 6.516, 8.805], [3.444, 5.372, 5.847], [4.472, 10.071, 8.48], [1.948, 3.514, 6.846], [7.746, 1.127, 12.594], [8.503, 9.472, 11.706], [2.856, 9.693, 6.077], [0.819, 7.968, 12.743], [8.515, 3.337, 11.546], [3.386, 5.787, 9.121], [6.184, 8.0, 11.046], [7.862, 10.069, 13.089], [8.104, 3.951, 9.048], [0.556, 2.949, 9.039], [3.469, 4.04, 6.797], [2.63, 9.74, 11.712], [7.447, 10.14, 6.824], [8.98, 2.187, 15.949], [4.903, 3.026, 11.896], [4.22, 1.556, 12.039], [2.264, 4.588, 11.43], [9.845, 2.402, 13.538], [3.98, 4.497, 8.302], [5.157, 0.792, 7.655], [2.111, 5.458, 10.067], [7.992, 7.2, 12.805], [6.459, 7.765, 12.64], [7.414, 4.981, 6.76], [9.199, 8.884, 10.397], [0.268, 9.315, 10.58], [7.089, 3.108, 20.328], [0.083, 5.943, 14.722], [6.981, 6.904, 20.095], [1.562, 5.521, 20.465], [6.868, 8.896, 19.36], [4.039, 0.111, 18.847], [0.11, 8.176, 18.828], [8.896, 2.844, 21.122], [5.224, 10.391, 21.19], [9.155, 0.127, 20.724], [1.81, 9.44, 24.714], [5.316, 7.433, 21.04], [1.808, 2.756, 23.188], [3.878, 1.24, 20.612], [5.307, 8.005, 23.194], [9.505, 3.796, 15.007], [3.558, 6.601, 22.708], [5.237, 2.676, 21.086], [8.809, 9.436, 24.719], [7.058, 9.123, 22.901], [1.807, 1.38, 24.661], [0.241, 3.053, 19.054], [3.499, 7.953, 18.956], [3.56, 0.09, 24.286], [1.781, 5.162, 16.218], [7.179, 10.22, 20.836], [1.808, 6.63, 24.664], [0.058, 9.123, 22.898], [0.061, 6.602, 22.707], [2.794, 9.328, 14.341], [0.058, 3.873, 22.896], [5.308, 2.757, 23.188], [7.059, 0.089, 24.287], [1.806, 4.188, 24.715], [7.056, 6.603, 22.708], [3.517, 2.45, 18.944], [3.557, 1.352, 22.704], [7.059, 5.34, 24.287], [0.061, 1.351, 22.703], [8.808, 2.756, 23.188], [8.701, 7.723, 21.047], [5.31, 4.184, 24.717], [5.94, 6.834, 18.221], [3.558, 5.34, 24.289], [7.06, 1.352, 22.704], [2.17, 3.977, 19.248], [0.059, 5.339, 24.286], [8.809, 6.627, 24.661], [-0.034, 1.574, 20.57], [3.559, 3.874, 22.9], [7.73, 4.748, 14.244], [8.808, 8.006, 23.192], [1.74, 7.982, 21.109], [3.561, 9.126, 22.897], [8.808, 1.376, 24.657], [6.448, 9.248, 13.282], [1.809, 8.006, 23.191], [5.065, 8.901, 18.218], [0.059, 0.09, 24.284], [2.302, 6.992, 15.571], [3.371, 6.822, 20.528], [6.538, 4.93, 19.739], [5.308, 9.434, 24.722], [9.166, 4.849, 16.79], [8.809, 4.186, 24.715], [1.918, 2.426, 20.992], [5.201, 4.929, 17.989], [1.374, 9.628, 16.627], [0.086, 6.974, 20.529], [5.309, 1.374, 24.656], [7.059, 3.874, 22.898], [5.306, 6.625, 24.663], [1.027, 0.267, 19.281], [5.57, 5.1, 15.78], [2.747, 8.662, 15.772], [0.387, 9.704, 18.13], [3.549, 1.537, 16.359], [9.18, 7.256, 10.416], [9.585, 4.399, 18.366], [5.616, 6.58, 13.403], [6.986, 1.259, 19.581], [3.918, 5.117, 19.589], [2.074, 5.475, 12.804], [9.499, 10.429, 17.479], [9.922, 5.583, 12.199], [5.406, 3.636, 13.328], [3.315, 4.535, 17.238], [8.275, 3.261, 18.576], [4.345, 8.669, 16.373], [7.656, 1.36, 17.454], [-0.116, 0.572, 15.053], [0.616, 6.339, 13.194], [4.517, 1.498, 17.612], [0.907, 5.111, 17.96], [8.68, 10.008, 14.454], [0.544, 0.032, 13.092], [6.082, 5.036, 14.21], [9.21, 5.657, 19.48]]}, "run_times": ["melt and quench of 2 cells with the learned potential PET-MAD, 64 runs (170 atoms): 2,615 to 6,395 s each on 4 vCPUs (AMD EPYC, Intel Xeon).", "r²SCAN relaxation, 128 runs (170 atoms): 99 to 728 s each on 16 vCPUs (AMD EPYC, Intel Xeon).", "HSE06 single point, 4 runs (170 atoms): 606 to 1,028 s each on 16 vCPUs (AMD EPYC, Intel Xeon)."]}